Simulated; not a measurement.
{"material": "amorphous Si₇₉N₁₁H₁₀ at 2.283 g/cm³", "nominal_atomic_percent": {"H": 10.0, "N": 11.0, "Si": 79.0}, "how_its_cells_were_made": "Learned potentials (NEPs) cooled 6 melts of about 105 atoms (starting temperature 2500 to 3100 K) at 5.6 to 380 K/ps, at the stated density. Of several coolings of each, the amorphous one of lowest energy was annealed by the learned potential PET-MAD. The amorphous ones were 5 from NEP89 and 1 from the NEP fitted to PBEsol. VASP, in r²SCAN+rVV10 without spin, then relaxed each glass's atoms at 0 K. Springs hindered gas molecules from forming while it was hot. The density is an input. So fast a quench leaves far more dangling bonds than a real film has, and the composition may really crystallise or unmix.", "cell": "Number 5 of 6. One cell's values scatter about the glass's.", "atoms_in_the_cell": {"H": 10, "N": 12, "Si": 83}, "structure": {"method": "A learned potential's quench, last relaxed in r²SCAN+rVV10 by our DFT code.", "cubic_cell_side_angstrom": 12.221, "positions_angstrom": {"H": [[0.85, 11.7, 4.17], [11.35, 1.05, 2.9], [10.42, 10.02, 0.66], [3.06, 0.92, 1.96], [0.93, 2.47, 2.92], [5.15, 0.23, 10.81], [0.26, 11.53, 6.32], [0.56, 1.0, 0.47], [10.9, 0.93, 7.12], [3.69, 9.99, 6.17]], "N": [[6.72, 5.76, 1.55], [8.53, 10.47, 3.05], [11.4, 4.76, 3.5], [5.75, 4.75, 4.02], [7.01, 3.03, 2.11], [11.27, 9.75, 3.82], [8.54, 4.84, 3.65], [10.22, 2.63, 4.7], [9.82, 3.12, 1.94], [10.24, 12.01, 4.88], [8.91, 9.87, 5.75], [8.73, 0.97, 2.95]], "Si": [[9.95, 3.87, 3.49], [6.44, 1.76, 6.51], [4.6, 1.24, 7.97], [7.61, 6.2, 0.07], [2.71, 10.85, 9.84], [7.53, 4.84, 6.79], [7.9, 8.98, 2.33], [0.62, 5.55, 9.06], [7.1, 7.82, 4.28], [2.23, 8.98, 3.07], [5.71, 3.96, 5.63], [2.7, 10.56, 12.18], [2.7, 0.7, 6.63], [10.76, 3.68, 0.58], [11.03, 11.85, 6.42], [5.2, 6.47, 4.08], [5.91, 8.96, 1.05], [1.53, 6.92, 4.24], [6.44, 9.82, 9.56], [2.49, 8.36, 0.82], [2.71, 8.72, 8.83], [3.48, 6.84, 5.6], [2.02, 5.29, 2.61], [10.2, 1.13, 3.84], [11.99, 5.23, 5.1], [9.86, 12.11, 10.66], [7.55, 11.94, 3.03], [11.36, 3.1, 5.97], [9.12, 7.87, 0.65], [0.51, 10.59, 3.24], [9.52, 8.44, 10.59], [1.54, 0.46, 8.82], [4.28, 3.72, 0.2], [6.24, 8.69, 7.52], [9.76, 10.1, 7.28], [11.31, 10.7, 11.88], [3.76, 1.61, 3.11], [4.18, 10.16, 3.48], [0.61, 7.46, 12.11], [2.23, 3.33, 11.34], [8.08, 1.08, 11.81], [4.6, 10.84, 1.25], [2.9, 2.43, 9.24], [11.56, 1.3, 9.63], [1.44, 2.62, 5.89], [3.98, 4.99, 6.95], [3.96, 12.11, 4.73], [0.13, 2.26, 11.7], [11.81, 8.79, 10.55], [11.53, 8.03, 3.68], [5.05, 5.6, 9.0], [9.28, 6.87, 8.89], [6.29, 11.95, 5.12], [4.9, 11.67, 9.56], [0.8, 11.46, 1.01], [5.5, 2.26, 1.67], [12.0, 5.18, 1.92], [6.02, 7.93, 11.15], [1.9, 5.74, 11.05], [11.21, 7.28, 1.5], [8.44, 2.12, 1.7], [8.12, 2.81, 7.94], [10.47, 2.94, 8.17], [0.52, 7.88, 8.58], [8.47, 5.99, 4.99], [7.04, 6.59, 8.19], [9.74, 10.45, 4.32], [10.5, 6.93, 5.43], [7.03, 4.59, 2.82], [2.07, 3.14, 3.64], [10.52, 4.96, 9.39], [5.37, 3.71, 10.37], [6.32, 0.15, 0.99], [10.74, 8.04, 7.41], [1.99, 4.01, 7.71], [7.58, 2.9, 10.3], [7.17, 9.72, 5.68], [9.12, 4.49, 11.27], [8.74, 10.37, 9.45], [3.47, 5.93, 0.9], [5.34, 6.85, 1.82], [3.81, 7.13, 10.28], [3.99, 8.71, 6.89]]}}, "density": {"method": "It's an input.", "g_per_cm3": 2.28}, "pressure": {"method": "The static pressure at that density, in r²SCAN+rVV10 by our DFT code.", "known_error": "It was within 1.5 GPa of VASP's in 19 films. It depends on the quench, and isn't a prediction of a deposited film's stress.", "gpa": -0.5}, "thermal_conductivity": {"method": "Calculated by the harmonic theory of Allen and Feldman, in r²SCAN+rVV10 without spin, by our plane-wave PAW DFT code. That relaxed the cell's atoms again at its volume, to 0.003 eV/Å, and found its force constants by perturbation theory, at 500 eV and the k-point (¼, ¼, ¼). They were interpolated to 4×4×4 wavevectors. The long-ranged forces of the Born charges are left out in this cell, where the filled and empty levels at that k-point, which may be a defect's, lie within 0.5 eV, and the levels there are smeared by 0.05 eV. A mode's diffusivity sums its couplings to the others by the heat flux, and we gave that sum's delta function a Gaussian's standard deviation of 1.2 meV, which is four spacings of the lower half of the modes. The modes have Bose–Einstein statistics, and the structure is frozen at every temperature. Anharmonicity, the long free paths of sound waves, any electrons' heat and a film's interfaces are left out.", "known_error": "It failed its check, and can read far too low. For 17 films of silicon nitride, silicon and carbon at room temperature, it gave a median 0.7 of the measured value, and 0.4 to 1.0 for eight in ten. It told them apart no better than one constant does. Hydrogenated silicon came out at a third of the measured value, and a bulk diamond-like carbon at under a tenth. Three carbon films read 0.8 to 1.5 at room temperature, and 0.4 to 0.9 at 100 K.", "cautions": ["Some of these results are doubtful; see the notes after them."], "at_300_k_w_per_m_k": 0.697, "along_x_y_and_z_at_300_k_w_per_m_k": [0.727, 0.701, 0.664], "by_temperature_w_per_m_k": {"100 K": 0.41, "150 K": 0.544, "200 K": 0.622, "250 K": 0.668, "300 K": 0.697, "400 K": 0.729, "500 K": 0.746, "600 K": 0.755}, "notes_on_the_results": {"cautions": ["In this cell, halving or doubling the Gaussian changes the value at 100 K by 12%."]}}, "run_times": ["r²SCAN+rVV10 relaxation, perturbation theory and Allen–Feldman sums in our DFT code (105 atoms): 711 s on 16 vCPUs (AMD EPYC)."]}